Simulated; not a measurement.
{"material": "amorphous B₃₁H₃₀Si₂₆N₁₃ at 1.733 g/cm³", "family": "covalent amorphous films", "design": {"base": "B", "second": "Si", "second_percent": 26, "third": "H", "third_percent": 30, "fourth": "N", "fourth_percent": 13, "packing": 75}, "nominal_atomic_percent": {"B": 31.0, "H": 30.0, "N": 13.0, "Si": 26.0}, "method": "One cell of this glass, which learned potentials quenched from the melt and DFT then relaxed. One cell's values scatter about the glass's. Springs hindered gas molecules from forming while it was hot, and where there is Si they also hinder any O from bonding to C or H. The density is an input. So fast a quench leaves far more dangling bonds than a real film has, and the composition may really crystallise or unmix. VASP then calculated the cells in r²SCAN+rVV10 at one k-point, without spin. A cell counts as relaxed if no force is over 0.15 eV/Å. A learned potential proposes how the ions follow a strain or a field, and directions in which it slides are pinned. That can leave one cell's modulus a fifth too high. The moduli are Voigt's averages, an upper bound. Neighbours are counted within 0.4 Å of the sum of their covalent radii but not across four-membered rings, and their means are over the atoms other than hydrogen. The mean bond length averages each kind of bond's median, and leaves out bonds to hydrogen. The formation energy is from the elements' crystals and molecules, whose runs had their own cutoff and k-meshes, with no correction. The electrons' responses are plain r²SCAN's. The spectrum is of independent electrons on a finer mesh, with the empty bands raised by HSE06's shift. The index is at 633 nm, from ε∞ in a finite field, with that spectrum's dispersion. A defect's absorption can pull a cell's index below √ε∞.", "check_against_measurements": {"summary": "Against measurements on deposited films, at their measured densities, this method's mean error, and its root-mean-square error in a change, were: Young's modulus 15% high and 31% (9 cases, and 4 with no value); index 31% high and 76% (10 cases, and 7 with no value); dielectric constant κ 4% low and 23% (13 cases, and 1 with no value). Over amorphous materials of all sorts, they were 1% high and 2% for 50 bond lengths, and 1% high and 13% for 53 coordination numbers. The index did no better than predicting no change. No formation energy or thermal conductivity was compared.", "properties": {"Young's modulus": {"bar": "missed, with an error in a change of 31%, against a bar of 22% and 143% for predicting no change", "least_change_taken_as_resolved": "37%"}, "dielectric constant κ": {"bar": "missed, with an error in a change of 23%, against a bar of 15% and 40% for predicting no change", "least_change_taken_as_resolved": "27%"}, "mean bond length": {"bar": "missed, with an error in a change of 2.7% among films, against a bar of 2% and 22% for predicting no change", "least_change_taken_as_resolved": "4%"}, "mean coordination number": {"bar": "missed, with an error in a change of 13% (15% among films), against a bar of 10% and 69% for predicting no change", "least_change_taken_as_resolved": "17%"}}, "failed": {"refractive index": "an error in a change of 76%, against a bar of 3.5% and 18% for predicting no change"}}, "caution": "Some of these results are doubtful; see the notes after them.", "atoms_in_the_cell": {"B": 39, "H": 38, "N": 17, "Si": 33}, "density_g_per_cm3": 1.733, "youngs_modulus_gpa": 75.148, "mean_coordination": 4.382, "mean_bond_length_angstrom": 1.896, "formation_energy_ev_per_atom": -0.22, "pressure_gpa": -1.418, "bulk_modulus_gpa": 43.601, "shear_modulus_gpa": 30.983, "failures": [], "structure_from_the_learned_potential": {"cubic_cell_side_angstrom": 11.59, "positions_angstrom": {"B": [[10.311, 9.467, 10.048], [9.12, 0.47, 0.568], [9.792, 11.034, 9.405], [9.166, 5.308, 5.135], [8.604, 10.848, 1.785], [9.281, 8.862, 11.382], [9.042, 3.959, 4.067], [7.461, 3.184, 4.215], [8.263, 3.862, 5.672], [8.026, 10.259, 0.159], [3.86, 6.014, 9.084], [11.249, 10.897, 10.339], [10.213, 11.494, 1.908], [6.352, 5.83, 4.691], [1.696, 6.864, 8.047], [8.505, 11.553, 10.534], [8.707, 9.161, 1.421], [3.72, 8.246, 7.647], [6.525, 4.179, 5.349], [6.248, 7.311, 8.262], [1.01, 10.818, 5.059], [11.346, 9.577, 11.516], [1.359, 9.266, 7.267], [7.564, 5.441, 5.883], [8.914, 5.589, 3.4], [7.854, 4.261, 2.815], [10.108, 0.6, 10.668], [7.174, 5.893, 3.122], [7.98, 6.501, 4.6], [6.297, 4.427, 3.637], [10.918, 7.601, 7.501], [7.936, 10.755, 5.87], [3.448, 10.205, 6.13], [11.199, 11.526, 0.39], [10.398, 8.758, 1.238], [11.34, 10.197, 1.593], [9.878, 9.873, 2.487], [8.632, 9.884, 10.089], [5.844, 9.391, 6.758]], "H": [[10.64, 6.802, 10.723], [0.823, 10.116, 2.088], [11.556, 5.694, 8.176], [2.863, 6.71, 3.544], [7.724, 11.248, 2.473], [0.662, 11.101, 9.741], [10.723, 8.603, 9.38], [8.912, 7.776, 11.098], [1.256, 10.8, 3.89], [10.18, 5.603, 5.66], [9.783, 6.041, 2.733], [7.976, 3.819, 1.715], [0.733, 5.241, 5.839], [7.393, 5.811, 6.99], [8.673, 1.542, 0.85], [3.185, 10.194, 11.081], [7.903, 8.387, 1.819], [10.376, 3.113, 0.847], [5.677, 3.725, 6.042], [10.323, 1.716, 10.312], [2.009, 8.993, 5.255], [6.782, 7.242, 11.56], [1.506, 0.543, 5.337], [2.129, 4.964, 8.802], [4.658, 7.87, 9.472], [5.396, 6.486, 4.964], [9.891, 9.582, 3.636], [6.836, 10.13, 0.165], [0.764, 8.971, 11.317], [6.771, 6.57, 2.235], [10.138, 3.381, 3.684], [6.079, 11.404, 9.184], [8.198, 7.714, 4.944], [7.823, 9.355, 9.399], [10.434, 0.794, 2.666], [1.473, 10.213, 8.022], [10.818, 7.673, 1.48], [5.188, 10.573, 2.935]], "N": [[4.281, 5.135, 10.11], [1.971, 9.819, 5.859], [7.192, 6.528, 9.002], [4.653, 7.327, 8.59], [11.447, 8.874, 7.108], [10.043, 11.444, 7.993], [2.568, 5.841, 8.543], [0.29, 6.622, 7.932], [8.865, 9.71, 6.296], [9.459, 7.236, 7.5], [2.307, 8.113, 7.695], [6.495, 10.587, 6.248], [11.218, 11.071, 5.51], [6.657, 8.227, 7.212], [8.412, 0.332, 5.109], [4.358, 9.272, 6.851], [3.922, 11.452, 5.698]], "Si": [[7.341, 6.131, 10.755], [9.713, 5.661, 10.623], [2.613, 5.259, 3.254], [11.148, 4.104, 0.057], [1.087, 2.104, 8.157], [10.348, 1.519, 7.506], [10.206, 0.893, 5.244], [6.674, 2.871, 8.907], [8.787, 5.855, 8.426], [3.046, 1.051, 8.986], [1.549, 4.672, 1.249], [5.536, 0.477, 6.054], [5.493, 0.416, 2.638], [1.516, 2.423, 2.173], [4.754, 2.081, 7.74], [6.773, 0.81, 10.068], [1.244, 1.105, 0.301], [7.036, 1.255, 4.388], [5.845, 4.384, 10.565], [3.112, 4.132, 11.087], [2.718, 2.976, 6.697], [4.859, 3.187, 0.67], [1.472, 4.208, 5.072], [8.681, 3.411, 7.619], [5.297, 0.93, 0.344], [3.236, 0.101, 11.135], [3.608, 1.826, 3.17], [8.315, 8.18, 6.67], [4.544, 3.942, 2.864], [2.893, 1.192, 5.246], [1.211, 2.918, 10.339], [0.004, 2.561, 4.047], [10.459, 10.23, 6.795]]}}, "structure_relaxed_by_dft": {"cubic_cell_side_angstrom": 11.59, "positions_angstrom": {"B": [[10.302, 9.469, 10.043], [9.067, 0.439, 0.566], [9.775, 11.039, 9.402], [9.204, 5.394, 4.99], [8.595, 10.833, 1.804], [9.278, 8.865, 11.372], [9.053, 3.944, 4.036], [7.47, 3.18, 4.256], [8.303, 3.965, 5.65], [8.03, 10.282, 0.166], [3.86, 6.01, 9.126], [11.232, 10.895, 10.336], [10.199, 11.482, 1.897], [6.39, 5.861, 4.564], [1.718, 6.871, 8.083], [8.491, 11.551, 10.518], [8.699, 9.146, 1.417], [3.731, 8.251, 7.704], [6.573, 4.267, 5.345], [6.236, 7.276, 8.32], [1.005, 10.786, 5.055], [11.344, 9.568, 11.505], [1.389, 9.284, 7.297], [7.636, 5.589, 5.751], [8.915, 5.508, 3.233], [7.84, 4.139, 2.768], [10.09, 0.598, 10.682], [7.173, 5.783, 2.975], [8.008, 6.562, 4.349], [6.3, 4.375, 3.619], [10.957, 7.623, 7.571], [7.941, 10.755, 5.925], [3.459, 10.194, 6.166], [11.182, 11.522, 0.384], [10.394, 8.753, 1.231], [11.332, 10.188, 1.585], [9.875, 9.856, 2.494], [8.624, 9.884, 10.08], [5.844, 9.409, 6.836]], "H": [[10.656, 6.807, 10.855], [0.825, 10.117, 2.074], [11.581, 5.705, 8.226], [2.849, 6.679, 3.601], [7.729, 11.244, 2.513], [0.645, 11.116, 9.727], [10.717, 8.585, 9.395], [8.873, 7.788, 11.062], [1.251, 10.777, 3.888], [10.222, 5.745, 5.489], [9.768, 5.896, 2.498], [7.929, 3.613, 1.701], [0.69, 5.254, 5.855], [7.496, 6.032, 6.836], [8.594, 1.505, 0.856], [3.226, 10.156, 11.011], [7.902, 8.358, 1.812], [10.411, 3.041, 0.839], [5.737, 3.865, 6.098], [10.305, 1.726, 10.33], [2.018, 8.967, 5.28], [6.721, 7.299, 11.52], [1.518, 0.547, 5.325], [2.144, 4.948, 8.785], [4.663, 7.854, 9.537], [5.427, 6.53, 4.8], [9.89, 9.572, 3.646], [6.833, 10.145, 0.173], [0.774, 8.968, 11.298], [6.752, 6.387, 2.04], [10.15, 3.374, 3.553], [6.014, 11.448, 9.187], [8.202, 7.745, 4.439], [7.806, 9.342, 9.392], [10.426, 0.797, 2.65], [1.546, 10.26, 8.028], [10.822, 7.666, 1.467], [5.228, 10.543, 2.941]], "N": [[4.267, 5.136, 10.16], [1.979, 9.807, 5.872], [7.199, 6.485, 9.019], [4.656, 7.32, 8.649], [11.475, 8.898, 7.154], [10.027, 11.477, 7.988], [2.588, 5.831, 8.547], [0.316, 6.63, 7.974], [8.873, 9.706, 6.359], [9.5, 7.251, 7.62], [2.322, 8.125, 7.74], [6.503, 10.602, 6.319], [11.219, 11.067, 5.509], [6.647, 8.257, 7.323], [8.413, 0.324, 5.142], [4.368, 9.279, 6.911], [3.925, 11.451, 5.759]], "Si": [[7.326, 6.142, 10.808], [9.697, 5.698, 10.69], [2.59, 5.243, 3.275], [11.127, 4.071, 0.037], [1.05, 2.097, 8.159], [10.309, 1.554, 7.514], [10.191, 0.883, 5.254], [6.646, 2.899, 8.944], [8.818, 5.823, 8.491], [2.986, 1.068, 9.064], [1.548, 4.672, 1.261], [5.538, 0.489, 6.12], [5.496, 0.396, 2.661], [1.529, 2.417, 2.168], [4.723, 2.123, 7.787], [6.763, 0.822, 10.077], [1.244, 1.065, 0.334], [7.02, 1.25, 4.418], [5.844, 4.396, 10.636], [3.107, 4.11, 11.122], [2.682, 2.975, 6.702], [4.838, 3.154, 0.692], [1.433, 4.218, 5.092], [8.644, 3.46, 7.598], [5.302, 0.915, 0.365], [3.235, 0.051, 11.198], [3.599, 1.793, 3.198], [8.334, 8.299, 7.035], [4.529, 3.9, 2.893], [2.898, 1.181, 5.272], [1.212, 2.893, 10.342], [11.542, 2.554, 4.027], [10.486, 10.25, 6.828]]}}, "notes_on_the_results": {"known_limit": "A later test found that the cells of amorphous B₃₁H₃₀Si₂₆N₁₃ at 1.733 g/cm³ (a packing of 75) have partly unmixed. On average, Si is 47% of the atoms in a cell's richer half and 10% in the other, where a random mix would give about 32% and 20%. The means over the cells may therefore depend on their size, and needn't be a uniform film's. "}, "run_times": ["melt and quenches on learned NEPs in LAMMPS, and an anneal on PET-MAD-S 1.6, 6 runs (127 atoms): 6,360 to 8,201 s each on 4 vCPUs (AMD EPYC).", "r²SCAN+rVV10 relaxation in VASP, 6 runs (127 atoms): 679 to 1,544 s each on 16 vCPUs (AMD EPYC, Intel Xeon).", "r²SCAN response to a field in VASP, 4 runs (127 atoms): 794 to 2,305 s each on 16 vCPUs (AMD EPYC, Intel Xeon).", "r²SCAN+rVV10 force constants in VASP, 3 runs (127 atoms): 676 to 980 s each on 16 vCPUs (AMD EPYC, Intel Xeon).", "r²SCAN+rVV10 elastic constants in VASP, 6 runs (127 atoms): 693 to 1,803 s each on 16 vCPUs (AMD EPYC, Intel Xeon).", "HSE06 levels in VASP, 4 runs (127 atoms): 98 to 156 s each on 16 vCPUs (AMD EPYC, Intel Xeon).", "r²SCAN optical spectrum in VASP, 4 runs (127 atoms): 503 to 842 s each on 16 vCPUs (AMD EPYC).", "r²SCAN+rVV10 force constants in VASP, with no result: 645 s on 16 vCPUs (AMD EPYC)."]}